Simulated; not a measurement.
{"formula": "Na3OsH7", "space_group": "P4_2/mnm", "property": "band gap", "method": {"name": "HSE06, without phonons or spin–orbit coupling, but for the values that name the coupling", "program": "dft"}, "notes": ["If this gap lies between the filled and the empty d levels of Os, excitations within that shell can absorb light far below it.", "The change that spin–orbit coupling makes to the gap is from HSE06 made self-consistent with it."], "structure": {"cell": {"a": 9.504, "c": 5.251}, "sites": [["Na", "4f", 0.117, 0.117, 0], ["Na", "8i", 0.2003, 0.4669, 0], ["Os", "4g", 0.2014, 0.7986, 0], ["H", "4g", 0.3256, 0.6744, 0], ["H", "8i", 0.0684, 0.675, 0], ["H", "8j", 0.2586, 0.2586, 0.2029], ["H", "8j", 0.3972, 0.3972, 0.3033]], "relaxed_in": "r²SCAN", "starting_structure": "a calculated one from the Materials Project"}, "values": {"band_gap_eV": 3.92, "gap_type": "direct", "valence_top_at": "Γ", "conduction_bottom_at": "Γ", "least_direct_gap_eV": 3.92, "band_gap_with_spin_orbit_eV": 3.79, "least_direct_gap_with_spin_orbit_eV": 3.79}, "ground_state": {"method": "r²SCAN", "program": "dft", "energy_above_hull_meV_per_atom": 0, "band_gap_eV": 3.03, "band_gap_with_spin_orbit_eV": 2.92, "magnetic_order": "none"}, "notes_on_the_results": {"on_the_method": {"known_error": "In our tests on 13 compounds of Ru, Rh or Os without moments, to which it gave under 2.3 eV, HSE06's gap was always wider than the measured one, by 0.35 eV on average."}}, "run_times": {"this_property": ["HSE06 single point with band energies, 2 runs (44 atoms): 18 s (8 k-points, bands at 1 k-point) and 31 s (12 k-points, bands at 4 k-points) on 16 vCPUs (AMD EPYC).", "HSE06+SOC single point with band energies (44 atoms, 8 k-points, bands at 1 k-point): 88 s on 32 vCPUs (AMD EPYC).", "Together these used 60 vCPU-minutes."]}}